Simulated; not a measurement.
{"formula": "Ag2VO(P2O7)", "space_group": "P2_1/c", "property": "effective masses", "method": {"name": "r²SCAN+U without spin–orbit coupling or phonons, as the bare bands' conductivity masses, averaged over each edge's carriers at 300 K", "program": "The DFT code and BoltzTraP2 26.3.1"}, "notes": ["A carrier's mass is the harmonic mean over directions.", "The distance to the next band is the least at one k-point, among the states within 0.1 eV of the edge.", "A density-of-states mass is that of one band with both spins which would hold as many carriers.", "The moments are held in their order, which a real crystal may have lost at 300 K. Another order, even of nearly the same energy, can halve or double a heavy mass.", "Values are capped at 50 mₑ. A heavier mass is only rough, and the interpolation's noise can make it far too light.", "These masses can depend strongly on the U, and with the same U two codes differed by a quarter in one of our tests. Real carriers in such a crystal may hop as small polarons, which are left out.", "Coordinates of k are in the reciprocal axes of the conventional cell.", "The remaining notes are on the crystal's structure and ground state.", "r²SCAN+U can choose the wrong magnetic order, or give one to a crystal that really has none.", "A U can give moments to a compound with one d electron that really has none, as it does the metal SrVO₃, and VO₂, whose ions really pair."], "caution": "Some of these results are doubtful; see the notes after them.", "structure": {"cell": {"a": 7.669, "b": 13.746, "c": 6.278, "beta": 99.32}, "sites": [["Ag", "4e", 0.0323, 0.1448, 0.4246], ["Ag", "4e", 0.45, 0.2096, 0.3507], ["V", "4e", 0.2752, 0.5776, 0.7341], ["P", "4e", 0.1381, 0.1265, 0.965], ["P", "4e", 0.328, 0.5209, 0.2509], ["O", "4e", 0.0366, 0.6405, 0.6873], ["O", "4e", 0.1307, 0.0531, 0.1436], ["O", "4e", 0.2157, 0.2235, 0.0487], ["O", "4e", 0.2175, 0.5415, 0.0301], ["O", "4e", 0.2781, 0.5911, 0.4179], ["O", "4e", 0.2766, 0.0866, 0.8161], ["O", "4e", 0.3954, 0.6728, 0.8174], ["O", "4e", 0.4759, 0.0195, 0.2589]], "relaxed_in": "r²SCAN+U (U = 1 eV on V)", "starting_structure": "a measured one from the Crystallography Open Database"}, "values": {"electron_mass_mₑ": 15, "electron_masses_by_direction_mₑ": {"along c": 5.0, "normal to the bc plane": "over 50", "along b": "over 50"}, "electron_density_of_states_mass_mₑ": 9.8, "effective_density_of_conduction_states_at_300_K_per_cm3": 7.7e+20, "conduction_bottom_at": "near k = (0.3, 0.46, 0.39)", "distance_to_the_next_conduction_band_of_its_spin_eV": 0.0, "distance_to_the_conduction_bottom_of_the_other_spin_eV": 0.04, "hole_mass_mₑ": 7.9, "hole_masses_by_direction_mₑ": {"at 2° from c": 2.9, "at 2° from the normal to the bc plane": 27, "along b": "over 50"}, "hole_density_of_states_mass_mₑ": 5.0, "effective_density_of_valence_states_at_300_K_per_cm3": 2.8e+20, "valence_top_at": "zone-boundary point k = (0, 0.5, 0)", "distance_to_the_next_valence_band_of_its_spin_eV": 0.07, "distance_to_the_valence_top_of_the_other_spin_eV": 0.12}, "ground_state": {"method": "r²SCAN+U", "program": "dft", "energy_above_hull_meV_per_atom": 0, "magnetic_order": "ferrimagnetic", "kind_of_order_is_decided_in_this_method": false}, "notes_on_the_results": {"notes": ["Electrons, whose edge lies at a point near k = (0.3, 0.46, 0.39): 5.00 mₑ along c, 240 normal to the bc plane and 360 along b, with a harmonic mean of 14.5. Their density-of-states mass, that of one band with both spins which would hold as many carriers as all their valleys do, is 9.84 mₑ. At the edge's own wavevector, the next band of its spin lies 0.06 eV higher. Among the states within 0.1 eV of the edge, that vertical distance falls to zero. The other spin's edge lies about 0.04 eV higher.", "Holes, whose edge lies at the zone-boundary point k = (0, 0.5, 0): 2.91 mₑ at 2° from c, 27.3 at 2° from the normal to the bc plane and 4100 along b, with a harmonic mean of 7.89. Their density-of-states mass, that of one band with both spins which would hold as many carriers as all their valleys do, is 4.95 mₑ. At the edge's own wavevector, the next band of its spin lies 0.17 eV lower. Among the states within 0.1 eV of the edge, that vertical distance falls to about 0.07 eV. The other spin's edge lies about 0.12 eV lower.", "The gap of these bands, 1.99 eV, is well under HSE06's, 3.61, but HSE06 can overstate the gaps of such compounds, so either may be the nearer.", "The remaining notes are on the crystal's structure and ground state.", "The magnetic order is undecided, since the lowest states are too close to rank with confidence.", "The gap depends on the order: in r²SCAN+U and on the same k-points, another state, with opposed spins and no net moment, has a gap that is 0.18 eV wider."], "on_the_method": {"known_error": "We have no test on magnets or on bands as narrow as its electrons' and holes', whose masses depend strongly on the functional and the U, and whose real carriers often hop as small polarons."}}, "run_times": {"this_property": ["r²SCAN+U single point with band energies, 10 runs (52 atoms, 64 k-points, spin-polarised): from 2.0 min (bands at 2 k-points) to 8.2 min (bands at 160 k-points) on 16 vCPUs (AMD EPYC), summing to 64 min.", "BoltzTraP2, band interpolation and Boltzmann transport (52 atoms, 20 bands, 560 irreducible k-points): 10 s on 4 vCPUs (AMD EPYC).", "Together these used 17 vCPU-hours."]}}